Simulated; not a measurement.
{"formula": "Rb5Li6B11O22", "space_group": "C2", "property": "orbital make-up of the electronic states", "method": {"name": "r²SCAN, with Löwdin's projections of the states", "program": "our DFT code", "known_error": "In our tests on 61 crystals, our DFT code and VASP agreed within 0.05 eV on a centre and 1 point on a share nine times in ten, but another choice of orbitals often changes a share by 10 to 60% of itself, and typically moves a centre by 0.1 eV, or by 0.3 for an early metal's d and 0.7 for a metal's p."}, "notes": ["Our DFT code projects the states on free atoms' orbitals, made orthogonal by Löwdin's method, and our own script averages over energy, so counts and shares are approximate.", "A shell's centre is the mean energy of the middle 80% of its filled states, over all its element's atoms, and its marks are the means around their 10% and 90% points. Its count includes its share of the bonds, so a formally empty shell has one too.", "What a shell has below the lowest energy that is counted, as in the 2s bands of N, O and F, is left out, so its count can be short.", "Energies are from the valence-band top, and states are counted down to −12 eV, or −17 for Rb 4p. A shell may have gaps between its marks, so its centre is a mean and needn't be a level. Weight in a distant band can pull a mark far out, and the centre too.", "The shares of the highest filled and the lowest empty state are means over any states that are degenerate with them. Those within 0.3 eV can differ, since a flatter band nearby can outweigh that state.", "These states are calculated without spin–orbit coupling, which would split Rb 4p.", "The remaining notes are on the crystal's structure and ground state.", "The gap in r²SCAN is typically 20 to 30% too narrow, by our tests."], "caution": "Some of these results are doubtful; see the notes after them.", "values": {"filled_shells": {"Rb 4p": {"electrons_per_atom": 6.0, "centre_eV": -9.15, "lower_mark_eV": -9.3, "upper_mark_eV": -8.9}, "B 2p": {"electrons_per_atom": 1.1, "centre_eV": -4.89, "lower_mark_eV": -7.5, "upper_mark_eV": -2.2}, "O 2p": {"electrons_per_atom": 5.0, "centre_eV": -2.79, "lower_mark_eV": -6.9, "upper_mark_eV": -0.6}}, "shares_within_0.3_eV_of_the_valence_band_top_percent": {"O 2p": 97, "B 2p": 1, "the rest": 2}, "shares_within_0.3_eV_of_the_conduction_band_bottom_percent": {"O 2p": 3, "B 2p": 3, "the rest": 94}, "shares_of_the_highest_filled_state_percent": {"O 2p": 98, "the rest": 2}, "shares_of_the_lowest_empty_state_percent": {"B 2p": 2, "O 2p": 1, "the rest": 97}}, "structure": {"cell": {"a": 11.636, "b": 7.111, "c": 13.756, "beta": 106.98}, "sites": [["Rb", "2a", 0, 0, 0], ["Rb", "4c", 0.1795, 0.145, 0.7873], ["Rb", "4c", 0.2019, 0.3383, 0.4112], ["Li", "4c", 0.0805, 0.5249, 0.5946], ["Li", "4c", 0.2084, 0.3115, 0.046], ["Li", "4c", 0.2254, 0.6758, 0.7678], ["B", "2b", 0, 0.1488, 0.5], ["B", "4c", 0.0053, 0.8547, 0.4093], ["B", "4c", 0.0127, 0.7161, 0.7654], ["B", "4c", 0.0485, 0.4173, 0.164], ["B", "4c", 0.1457, 0.5602, 0.9257], ["B", "4c", 0.1572, 0.9091, 0.3162], ["O", "2b", 0, 0.3376, 0.5], ["O", "2b", 0, 0.7477, 0.5], ["O", "4c", 0.0462, 0.0453, 0.5892], ["O", "4c", 0.0517, 0.5333, 0.2454], ["O", "4c", 0.0629, 0.4119, 0.9144], ["O", "4c", 0.0633, 0.75, 0.6813], ["O", "4c", 0.07, 0.8637, 0.2253], ["O", "4c", 0.1181, 0.7105, 0.8587], ["O", "4c", 0.1305, 0.8771, 0.4067], ["O", "4c", 0.1408, 0.3125, 0.1587], ["O", "4c", 0.2362, 0.4805, 0.6831], ["O", "4c", 0.2504, 0.0558, 0.0012]], "relaxed_in": "r²SCAN", "starting_structure": "a measured one from the Crystallography Open Database"}, "ground_state": {"method": "r²SCAN", "program": "our DFT code", "energy_above_hull_meV_per_atom": 2, "magnetic_order": "none"}, "notes_on_the_results": {"notes": ["The highest energy at which Rb 4p holds most of the states is −8.98 eV, and the next band begins 0.20 eV above that.", "The rest of the states lies in shells that aren't named, such as most elements' outer s, or in no orbital, as between the atoms. At the conduction-band bottom it is so large that the named shells are a poor description. Most metals' empty p shells aren't projected on, so their neighbours' counts and shares take in part of that weight."]}, "run_times": {"this_property": ["Our DFT code, r²SCAN single point with density of states (44 atoms, 5×5×5 k-mesh, 10×10×10 k-mesh for the density of states): 8.5 min on 16 vCPUs (AMD EPYC)."]}}